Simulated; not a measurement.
{"formula": "CaLa11", "space_group": "P6/mmm", "property": "electric field gradients and quadrupole couplings", "method": {"name": "r²SCAN", "program": "dft", "known_error": "In our tests on 74 crystals, 83 quadrupole couplings of various elements lay typically 10% from the measured ones, and within 25% four times in five, though small ones can be far off."}, "notes": ["The gradients are for atoms at rest. Vzz is the tensor's principal value of largest size. A coupling is the size of eQVzz/h, for the isotope's tabulated quadrupole moment Q (Stone, IAEA, INDC(NDS)-0833, 2021). A site's number counts its element's sites in the structure's order."], "caution": "Some of these results are doubtful; see the notes after them.", "structure": {"cell": {"a": 11.92, "c": 3.689}, "sites": [["Ca", "1a", 0, 0, 0], ["La", "2c", "1/3", "2/3", 0], ["La", "3f", 0.5, 0, 0], ["La", "6m", 0.1736, 0.3472, 0.5]], "relaxed_in": "r²SCAN", "starting_structure": "a calculated one from the Alexandria database"}, "values": {"sites": {"Ca": {"Vzz_1e21_V_per_m2": 0.24, "asymmetry": 0.0, "isotope": "43Ca", "quadrupole_coupling_size_MHz": 0.235, "highest_NQR_line_MHz": 0.05}, "La1": {"Vzz_1e21_V_per_m2": -4.97, "asymmetry": 0.0, "Vzz_axis": "along c (towards a neighbouring La)", "isotope": "139La", "quadrupole_coupling_size_MHz": 24.7, "highest_NQR_line_MHz": 5.3}, "La2": {"Vzz_1e21_V_per_m2": 5.52, "asymmetry": 0.21, "Vzz_axis": "at right angles to c (towards a neighbouring La)", "isotope": "139La", "quadrupole_coupling_size_MHz": 27.5, "highest_NQR_line_MHz": 5.86}, "La3": {"Vzz_1e21_V_per_m2": 2.87, "asymmetry": 0.5, "Vzz_axis": "at right angles to c", "isotope": "139La", "quadrupole_coupling_size_MHz": 14.3, "highest_NQR_line_MHz": 2.99}}}, "ground_state": {"method": "r²SCAN", "program": "dft", "energy_above_hull_meV_per_atom": 15, "magnetic_order": "none"}, "notes_on_the_results": {"notes": ["At Ca, a coarser mesh of k-points may change the gradient by up to a quarter, or by 0.04 × 10²¹ V/m² where it is small."]}, "run_times": {"this_property": ["r²SCAN single point with electric field gradients (12 atoms, 612 k-points): 15 s on 16 vCPUs (AMD EPYC).", "r²SCAN single point with electric field gradients (12 atoms, 350 k-points): 27 s on 4 vCPUs (AMD EPYC).", "Together these used 5.8 vCPU-minutes."]}}